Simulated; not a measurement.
{"formula": "K2UNpS6", "space_group": "P2_1/c", "property": "magnetic ordering temperature, exchange couplings and magnons", "method": {"name": "r²SCAN+rVV10 fit to collinear orders' energies, with a classical Monte Carlo", "program": "The DFT code and UppASD 6.0.2", "known_error": "Our tests had too few crystals with such spins to give its error."}, "notes": ["The couplings are from the energies of collinear orders, with the relaxed crystal held. 13 runs were made, in cells of up to 40 atoms. The k-meshes have 16 to 36 points.", "The Curie–Weiss temperature is much rougher than an ordering temperature, and can have the wrong sign where couplings compete.", "With the same couplings, quantum spins S would have mean-field and Curie–Weiss temperatures (S + 1)/S times as large as these classical ones.", "The remaining notes are on the crystal's structure and ground state.", "A partly filled 5f shell has several states in r²SCAN, and a calculation can end in one that is up to 0.1 eV per atom above the lowest, with another gap and another ranking of the magnetic orders.", "The ground state's moments on neptunium are the spins alone, without the orbital moments that spin–orbit coupling brings. The real moments on neptunium, and their order, may be quite different, or they may vanish.", "r²SCAN puts the filled 5f levels of neptunium too high and the empty ones too low, so the real gap may be much wider than r²SCAN's.", "The ground state's two gaps alone don't show whether spin–orbit coupling has inverted the bands.", "With spin–orbit coupling a gap in r²SCAN+rVV10 is usually too narrow, unless the bands are inverted, so it needn't be nearer the real one than the gap without.", "r²SCAN+rVV10 can choose the wrong magnetic order, or give one to a crystal that really has none."], "caution": "Some of these results are doubtful; see the notes after them.", "values": {"curie_temperature_K": null}, "structure": {"cell": {"a": 7.181, "b": 7.24, "c": 12.5, "beta": 125}, "sites": [["K", "4e", 0.2425, 0.0363, 0.75], ["U", "2a", 0, 0, 0], ["Np", "2d", 0.5, 0, 0.5], ["S", "4e", 0.174, 0.217, 0.4688], ["S", "4e", 0.2517, 0.7061, 0.4687], ["S", "4e", 0.3051, 0.008, 0.2443]], "relaxed_in": "r²SCAN+rVV10", "starting_structure": "a calculated one from the Alexandria database"}, "ground_state": {"method": "r²SCAN+rVV10", "program": "dft", "energy_above_hull_meV_per_atom": 64, "magnetic_order": "ferromagnetic"}, "notes_on_the_results": {"notes": ["The fit is too poor for any of the figures below to be given as a value. Such a misfit comes from couplings of more than two spins, from orbitals that are filled differently in different orders, or from longer couplings than could be fitted.", "They are fitted to E = −Σ J e·e over pairs of unit vectors, so a positive J favours parallel spins. There are 4 couplings, out to 7.2 Å, which take in those of longer bonds. Of the couplings, 1 is too small to tell from none, and taken as none. The fit misses the energies by 1.4 meV per spin, where those energies span 7.6 meV per spin. The spins are Np 3.0 μB, by the orders' net moments. Spin–orbit coupling is left out, and the functional describes the f moments of Np badly, so what follows may be far from the truth.", "The chief couplings in meV, each with the first atom's number of such neighbours: Np–Np +1.39 (2 at 7.18 Å), +0.77 (8 at 7.23 Å).", "All of one atom's couplings add up to: Np +8.94 meV.", "In the model this order is stable against every small turn, so no spiral, canting or other order lies lower.", "In a classical Monte Carlo (UppASD) it orders at 26 K, against 35 K in mean field. The Curie–Weiss temperature is +35 K for these classical spins.", "Magnons, by UppASD's linear spin-wave theory without anisotropy: their band is 8.9 meV wide, and the stiffness D of ħω = Dq² is 47 meV Å², the geometric mean of three principal values that run from 27 to 74. That is an exchange stiffness A of 0.21 pJ/m."]}, "run_times": {"this_property": ["r²SCAN+rVV10 single point, 13 runs (spin-polarised): from 76 s (20 atoms, 36 k-points) to 9.4 min (40 atoms, 16 k-points) on 16 vCPUs, summing to 71 min.", "UppASD, classical Heisenberg Monte Carlo temperature scan with the model's ground state and spin waves (2 spins and 10 couplings per cell, supercells of some thousands of spins): 22 s on 16 vCPUs (AMD EPYC).", "Together these used 19 vCPU-hours."]}}